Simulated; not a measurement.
{"formula": "LaOSe", "space_group": "Cmce", "property": "phonon spectrum", "method": {"name": "harmonic phonons by finite displacements in r²SCAN", "program": "The DFT code for the forces and phonopy 4.13 for the interpolation, with our own scripts for the force constants and sums", "known_error": "In our tests of r²SCAN on insulators without moments, the highest optical frequency at Γ, without any longitudinal shift, was typically 1.3% from the measured one (91 crystals) and the entropy at 298 K 1.2% (62), with nine in ten within about 6 and 4%, but one soft polar mode was 30% too low."}, "notes": ["The force constants are from frozen waves at 6 distinct wavevectors, on a superlattice that is at least 12 Å across.", "The LO–TO splitting is from Born charges and ε∞ found by perturbation theory with r²SCAN.", "The optical frequencies at Γ are without the shift of the longitudinal modes.", "The sums over the modes are given whether or not the crystal survives to each temperature, and leave out anharmonicity and thermal expansion.", "An instability between the calculated wavevectors could be missed, as could a weak one to a uniform strain.", "The Debye temperature is that of a Debye spectrum with the same mean frequency, and can lie far from the usual one, which rests on the sound waves.", "The dispersion's lines are in the reciprocal axes of the conventional cell, and run from Γ up to the wave that doubles the primitive cell. A point with * is interpolated, which is least sure for the lowest branches, and can make a real mode imaginary. At ζ = 0 the longitudinal modes have their shift for that direction.", "Wavevectors q are in the reciprocal axes of the conventional cell."], "structure": {"cell": {"a": 13.621, "b": 6.086, "c": 6.082}, "sites": [["La", "8d", 0.1666, 0, 0], ["O", "8e", 0.25, 0.2432, 0.25], ["Se", "8f", 0, 0.1385, 0.6392]], "relaxed_in": "r²SCAN", "starting_structure": "a calculated one, made by putting other elements into a structure from the Materials Project or the Crystallography Open Database and relaxing it with the learned potential PET-OMat"}, "values": {"has_imaginary_modes": false, "highest_frequency_cm-1": 488, "optical_frequencies_at_gamma_cm-1": [46, 77, 78, 97, 108, 108, 122, 122, 123, 126, 129, 130, 130, 131, 132, 151, 189, 198, 198, 243, 244, 250, 258, 265, 267, 278, 289, 290, 370, 372, 390, 477, 478], "highest_longitudinal_frequency_at_gamma_cm-1": 487, "frequencies_at_zone_boundary_cm-1": {"q = (1/2, 1/2, 1/2)": [24, 24, 84, 84, 89, 89, 89, 89, 104, 104, 107, 107, 126, 126, 131, 131, 138, 138, 170, 170, 177, 177, 266, 266, 299, 299, 302, 302, 322, 322, 324, 324, 425, 425, 426, 426], "q = (1, 0, 0)": [45, 46, 46, 58, 58, 97, 102, 102, 105, 106, 121, 123, 125, 127, 130, 132, 134, 135, 151, 196, 198, 201, 244, 245, 250, 258, 263, 271, 279, 285, 286, 370, 372, 475, 480, 488], "q = (0, 0, 1/2)": [65, 65, 76, 76, 78, 78, 102, 102, 112, 112, 116, 116, 122, 122, 127, 127, 136, 136, 162, 162, 180, 180, 249, 249, 269, 269, 287, 287, 305, 305, 334, 334, 441, 441, 450, 450], "q = (1/2, 1/2, 0)": [67, 67, 76, 76, 79, 79, 94, 94, 115, 115, 119, 119, 122, 122, 125, 125, 138, 138, 163, 163, 179, 179, 244, 244, 269, 269, 284, 284, 321, 321, 332, 332, 434, 434, 448, 448], "q = (1, 0, 1/2)": [70, 70, 75, 75, 79, 79, 87, 87, 117, 117, 118, 118, 125, 125, 131, 131, 133, 133, 167, 167, 175, 175, 249, 249, 269, 269, 283, 283, 310, 310, 343, 343, 428, 428, 448, 448]}, "dispersion_cm-1": {"(ζ, 0, 0)": {"ζ = 0": [0, 0, 0, 46, 77, 78, 97, 108, 108, 122, 123, 126, 129, 130, 130, 131, 132, 151, 159, 189, 198, 198, 243, 245, 250, 258, 265, 267, 278, 289, 290, 370, 372, 477, 478, 487], "ζ = 1/2*": [26, 27, 46, 55, 70, 71, 101, 101, 106, 122, 123, 125, 130, 130, 131, 133, 133, 142, 151, 195, 197, 200, 243, 245, 250, 258, 261, 272, 278, 287, 288, 370, 372, 475, 480, 487], "ζ = 1": [45, 46, 46, 58, 58, 97, 102, 102, 105, 106, 121, 123, 125, 127, 130, 132, 134, 135, 151, 196, 198, 201, 244, 245, 250, 258, 263, 271, 279, 285, 286, 370, 372, 475, 480, 488]}, "(0, ζ, 0)": {"ζ = 0": [0, 0, 0, 46, 77, 82, 97, 108, 108, 122, 122, 123, 126, 129, 130, 131, 132, 136, 151, 189, 198, 200, 243, 244, 250, 258, 267, 278, 289, 290, 370, 372, 380, 390, 477, 478], "ζ = 1/2*": [62, 72, 76, 76, 78, 80, 88, 101, 110, 114, 118, 119, 122, 124, 127, 131, 133, 139, 161, 165, 177, 181, 244, 244, 269, 269, 282, 285, 321, 321, 326, 339, 432, 441, 446, 446], "ζ = 1": [45, 46, 46, 58, 58, 97, 102, 102, 105, 106, 121, 123, 125, 127, 130, 132, 134, 135, 151, 196, 198, 201, 244, 245, 250, 258, 263, 271, 279, 285, 286, 370, 372, 475, 480, 488]}, "(0, 0, ζ)": {"ζ = 0": [0, 0, 0, 46, 78, 81, 97, 108, 109, 122, 122, 123, 126, 129, 130, 130, 132, 138, 151, 189, 198, 198, 244, 250, 258, 265, 267, 268, 278, 289, 370, 372, 384, 390, 477, 478], "ζ = 1/4*": [30, 40, 57, 65, 87, 92, 96, 100, 101, 112, 114, 125, 127, 128, 131, 133, 134, 140, 143, 181, 187, 192, 246, 258, 261, 269, 276, 277, 285, 290, 353, 359, 408, 409, 467, 472], "ζ = 1/2": [65, 65, 76, 76, 78, 78, 102, 102, 112, 112, 116, 116, 122, 122, 127, 127, 136, 136, 162, 162, 180, 180, 249, 249, 269, 269, 287, 287, 305, 305, 334, 334, 441, 441, 450, 450]}}, "density_of_states": {"bin_width_cm-1": 25, "percent_of_modes": [0, 3, 6, 11, 16, 14, 4, 6, 0, 2, 9, 9, 3, 3, 2, 1, 2, 5, 3, 0]}, "mean_frequency_cm-1": 200, "mean_frequency_by_element_cm-1": {"La": 130, "O": 335, "Se": 133}, "debye_temperature_of_the_mean_frequency_K": 383, "widest_gap_cm-1": 41, "branch_groups": [{"branches": 22, "range_cm-1": [0, 201], "kinetic_energy_percent": {"La": 53, "Se": 45}}, {"branches": 14, "range_cm-1": [242, 488], "kinetic_energy_percent": {"O": 82, "Se": 15}}], "zero_point_energy_meV_per_atom": 37.1, "vibrational_free_energy_meV_per_atom": {"50 K": 37, "100 K": 33, "200 K": 15, "298 K": -14, "600 K": -142, "1000 K": -370}, "vibrational_entropy_J_per_K_mol_atoms": {"50 K": 3.7, "100 K": 11.0, "200 K": 23.2, "298 K": 31.8, "600 K": 48.4, "1000 K": 60.9}, "isochoric_heat_capacity_J_per_K_mol_atoms": {"50 K": 7.1, "100 K": 14.2, "200 K": 20.5, "298 K": 22.6, "600 K": 24.3, "1000 K": 24.7}, "isochoric_specific_heat_at_298_K_J_per_g_K": 0.29, "mean_on_site_force_constant_N_per_m": {"La": 166, "O": 113, "Se": 105}, "rms_displacement_along_one_axis_at_298_K_Å": {"La": 0.076, "O": 0.089, "Se": 0.109}, "rms_displacement_along_one_axis_at_0_K_Å": {"La": 0.034, "O": 0.059, "Se": 0.046}, "rms_displacement_by_axis_at_298_K_Å": {"La": {"a": 0.08, "b": 0.074, "c": 0.075}, "O": {"a": 0.096, "b": 0.085, "c": 0.085}, "Se": {"a": 0.096, "b": 0.115, "c": 0.115}}}, "ground_state": {"method": "r²SCAN", "program": "dft", "energy_above_hull_meV_per_atom": 29, "magnetic_order": "none"}, "notes_on_the_results": {"notes": ["The zone's boundary is listed only where a wave doubles the cell. The softest mode there has 99% of its kinetic energy on Se. Se moves furthest.", "The remaining notes are on the crystal's structure and ground state.", "At its size, the gap in r²SCAN is typically 20 to 40% too narrow, by our tests, and can be under half the real one."]}, "run_times": {"this_property": ["r²SCAN single point (12 atoms, 256 k-points): 29 s on 4 vCPUs (AMD EPYC).", "r²SCAN single point, 48 runs: from 18 s (12 atoms, 256 k-points) to 86 s (24 atoms, 128 k-points) on 16 vCPUs (AMD EPYC), summing to 42 min.", "r²SCAN DFPT permittivity and Born charges with their ground state (12 atoms, 64 k-points, further k-points of its own for the field's response): 47 s on 16 vCPUs (AMD EPYC).", "phonopy, phonon spectrum and thermal properties from given force constants (12 atoms): 3 s on 4 vCPUs (AMD EPYC).", "phonopy, phonon density of states from given force constants (12 atoms): 2 s on 4 vCPUs (AMD EPYC).", "phonopy, phonon dispersion from given force constants (12 atoms): 2 s on 4 vCPUs (AMD EPYC).", "Together these used 11 vCPU-hours."]}}